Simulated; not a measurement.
{"reaction": "IrCp(CO)(N2) → IrCp(N2) + CO", "what": "Loss of CO from carbonyl(cyclopentadienyl)(dinitrogen)iridium as a neutral molecule, in the gas", "ligands": {"Cp": "cyclopentadienyl", "CO": "carbonyl", "N2": "dinitrogen"}, "about": "Each species is calculated as one uncharged molecule in vacuum, in its lowest form found, whatever its form in a real solid, liquid or vapour. Molecules are chosen to fill series, and some have never been made.", "series": ["Loss of CO from MCp(CO)(N2) as a neutral molecule, in the gas", "Loss of CO from IrCp(CO)Z (Z neutral) as a neutral molecule, in the gas"], "method": {"program": "The DFT code, in Gaussian basis sets, with all electrons and scalar relativity (X2C).", "structures": "Shapes, conformers and spins were searched with the learned potential OrbMol-v2. The lowest few of each spin were then relaxed in PBE0-D3(BJ), which also gave the harmonic vibrations. That used x2c-TZVPPall on C and H, and the energies' basis on other atoms.", "energies": "Single points on those structures, each with a search for lower electronic states, in x2c-TZVPPall (quadruple zeta from K on) with added diffuse functions, and with no counterpoise correction. Open shells are unrestricted, and so is a singlet where that lowers it. Each species has the spin that is lowest in ωB97M-V, which is the main method. ωB97M(2) is a double hybrid. Its second-order term can fail badly for a partly filled d shell, above all in the first row.", "CCSD(T)": "On restricted Hartree–Fock orbitals, in x2c-TZVPPall, plus MP2's change on going to x2c-QZVPPall with added diffuse functions. Hf to Hg instead have cc-pwCVTZ-PP and cc-pwCVQZ-PP, with core potentials. The valence is correlated, with any shells just under it, and the rest is frozen. It isn't extrapolated to a complete basis.", "thermal_terms": "An ideal gas at 1 bar, of rigid rotors with PBE0-D3(BJ)'s unscaled harmonic vibrations. The entropy of modes under about 100 cm⁻¹ is damped by Grimme's formula. Only one conformer counts, so entropies and free energies of floppy molecules are rough. All the methods share these terms, and the spin–orbit shift.", "charges_and_bond_orders": "Intrinsic charges and spin populations come from the DFT code's own form of intrinsic atomic orbitals, and bond orders are Wiberg–Mayer indices in similar orbitals.", "spin_orbit_coupling": "Its shift is that of self-consistent two-component PBE0, in a triple-zeta basis with spin–orbit core potentials on heavy atoms. A light degenerate radical has its first-order lowering instead, and a free F, Cl or Br atom has its hydride's shift plus that lowering (an atom's from the DFT code's built-in PBE atom)."}, "check_against_measurements": "This reaction counts as unchecked, as the check had too few cases like it. On 25 measured binding enthalpies of neutral ligands (mostly CO on transition metals, and amines and ethers on group 13), ωB97M-V is off by a mean of 13 kJ/mol (12%), and misses the marks that were set beforehand.", "check_of_the_search": "Of 139 random reactions that were searched again, with 2.5 times the effort and other random starts, 0 of 263 species and 2 of 32 saddles came out over 4 kJ/mol lower. The largest fall in a barrier was 41 kJ/mol (13%). The reaction enthalpies moved by a mean of 0.1 kJ/mol (0.04%). That leaves out 1 whose repeat hadn't ended.", "products_less_reactants": {"enthalpy_at_298_K_kJ_per_mol": {"ωB97M-V": 255.5, "PBE0-D3(BJ)": 281.0, "r²SCAN-D4": 284.2, "ωB97M(2)": 280.8, "CCSD(T)": 267.9}, "agreement": "The 5 values agree on its sign. They span 29 kJ/mol, or 11% of ωB97M-V's.", "its_parts_kJ_per_mol": {"ωB97M-V electronic energy": 271.9, "spin–orbit shift": -7.7, "PBE0-D3(BJ) zero-point energy": -12.5, "heating to 298 K": 3.8}, "PBE0-D3(BJ)_entropy_at_298_K_J_per_mol_K": 162, "ωB97M-V_Gibbs_energy_at_1_bar_kJ_per_mol": {"298 K": 207, "500 K": 174, "700 K": 141}, "D3(BJ)_dispersion's_part_of_PBE0's_value_kJ_per_mol": 9.0}, "the_broken_bond_in_PBE0-D3(BJ)": {"ligand": "CO", "distances_Å": {"Ir–C": 1.835}, "bond_order": 1.19, "relaxed_force_constant_N_per_m": 442, "ligand's_intrinsic_charge_e": -0.16, "ligand's_Bader_charge_e": -0.21, "electronic_energy_to_part_the_unrelaxed_fragments_kJ_per_mol": 314, "their_relaxation_afterwards_kJ_per_mol": {"the rest": -13, "the ligand": -4}}, "ceilings_on_the_rate": {"method": "A rough ceiling, as no path was searched: the equilibrium constant, times the rate at which the two products would rejoin if every collision of hard spheres 5 Å across did so, and at most kT/h. A barrier to rejoining, a change of spin or the need to line up makes the real rate lower, perhaps by powers of ten. It's the forward rate alone, in the high-pressure limit, so a small molecule at a reactor's pressure can be far slower, and a surface far faster. The rates aren't checked against measurements, and an error of 10 kJ/mol changes one 8-fold at 300 °C. The methods share their entropies, whose error can be tenfold too, and isn't in the spread.", "200 °C": {"log10_of_the_rate_per_s": {"ωB97M-V": -9.8, "PBE0-D3(BJ)": -12.6, "r²SCAN-D4": -13.0, "ωB97M(2)": -12.6, "CCSD(T)": -11.2}, "spread_across_methods_in_powers_of_ten": 3.2, "in_ωB97M-V": {"set_by": "the products' parting", "ΔH_kJ_per_mol": 255, "log10_of_the_prefactor_of_exp(−ΔH/RT)_per_s": 18.3}}, "300 °C": {"log10_of_the_rate_per_s": {"ωB97M-V": -4.9, "PBE0-D3(BJ)": -7.2, "r²SCAN-D4": -7.5, "ωB97M(2)": -7.2, "CCSD(T)": -6.0}, "spread_across_methods_in_powers_of_ten": 2.6, "in_ωB97M-V": {"set_by": "the products' parting", "ΔH_kJ_per_mol": 254, "log10_of_the_prefactor_of_exp(−ΔH/RT)_per_s": 18.3}}, "400 °C": {"log10_of_the_rate_per_s": {"ωB97M-V": -1.5, "PBE0-D3(BJ)": -3.5, "r²SCAN-D4": -3.7, "ωB97M(2)": -3.4, "CCSD(T)": -2.4}, "spread_across_methods_in_powers_of_ten": 2.2, "in_ωB97M-V": {"set_by": "the products' parting", "ΔH_kJ_per_mol": 253, "log10_of_the_prefactor_of_exp(−ΔH/RT)_per_s": 18.2}}}, "species": [{"species": "IrCp(CO)(N2)", "name": "carbonyl(cyclopentadienyl)(dinitrogen)iridium", "formula": "C6H5IrN2O", "spin": "singlet", "spins_tried": ["singlet", "triplet"], "starts_relaxed": {"by the learned potential": 29, "by DFT, until clearly higher": 2}, "in_PBE0-D3(BJ)": {"bonds_to_the_centre": [{"ligand": "Cp", "count": 1, "binds": "by 5 of its 5 possible donor atoms", "distances_Å": {"Ir–C": [2.193, 2.238, 2.256, 2.279, 2.297]}, "sum_of_those_bonds'_orders": 1.19, "ligand's_intrinsic_charge_e": -0.38}, {"ligand": "CO", "count": 1, "distances_Å": {"Ir–C": 1.835}, "bond_order": 1.19, "relaxed_force_constant_N_per_m": 442, "ligand's_intrinsic_charge_e": -0.16}, {"ligand": "N2", "count": 1, "distances_Å": {"Ir–N": 1.907}, "bond_order": 0.69, "relaxed_force_constant_N_per_m": 300, "ligand's_intrinsic_charge_e": -0.08}], "angles_degrees": {"C–Ir–Cp": [136], "C–Ir–N": [90], "Cp–Ir–N": [134]}, "centre's_charge_e": {"intrinsic": 0.62, "Bader": 0.6}, "dipole_moment_D": 3.47, "highest_filled_level_eV": -5.66, "orbital_gap_eV": 4.9, "zero_point_energy_kJ_per_mol": 267.0, "entropy_at_298_K_J_per_mol_K": 413, "strongest_harmonic_infrared_bands_[cm⁻¹,km/mol]": [[457, 28], [594, 25], [818, 56], [2087, 1000], [2300, 541]], "atoms_Å": "Ir 0.000 0.000 0.000; C 1.409 -1.532 0.689; C 1.362 -0.571 1.736; C 0.018 -0.532 2.192; C -0.738 -1.549 1.526; C 0.115 -2.157 0.584; H 2.282 -1.805 0.119; H 2.177 0.043 2.082; H -0.364 0.127 2.957; H -1.778 -1.780 1.690; H -0.146 -2.951 -0.096; C 0.354 0.202 -1.789; O 0.583 0.312 -2.910; N -1.029 1.605 -0.036; N -1.625 2.538 -0.020"}}, {"species": "IrCp(N2)", "name": "(cyclopentadienyl)(dinitrogen)iridium", "formula": "C5H5IrN2", "spin": "triplet", "⟨S²⟩_in_ωB97M-V": 2.011, "spins_tried": ["singlet", "triplet"], "electronic_energies_of_other_low_spins_over_this_one_kJ_per_mol": {"broken-symmetry singlet (a mixture of spins, with ⟨S²⟩ = 0.84 in ωB97M-V)": {"ωB97M-V": 17.8, "PBE0-D3(BJ)": 16.9, "r²SCAN-D4": 17.1, "ωB97M(2)": 15.6}}, "starts_relaxed": {"by the learned potential": 82, "by DFT, until clearly higher": 2}, "in_PBE0-D3(BJ)": {"bonds_to_the_centre": [{"ligand": "Cp", "count": 1, "binds": "by 5 of its 5 possible donor atoms", "distances_Å": {"Ir–C": [2.171, 2.204, 2.204, 2.256, 2.256]}, "sum_of_those_bonds'_orders": 1.73, "ligand's_intrinsic_charge_e": -0.33}, {"ligand": "N2", "count": 1, "distances_Å": {"Ir–N": 1.897}, "bond_order": 0.76, "relaxed_force_constant_N_per_m": 303, "ligand's_intrinsic_charge_e": -0.12}], "angles_degrees": {"Cp–Ir–N": [146]}, "centre's_charge_e": {"intrinsic": 0.45, "Bader": 0.41}, "centre's_intrinsic_spin_population": 1.25, "dipole_moment_D": 2.43, "highest_filled_level_eV": -5.35, "orbital_gap_eV": 2.83, "zero_point_energy_kJ_per_mol": 241.1, "entropy_at_298_K_J_per_mol_K": 378, "strongest_harmonic_infrared_bands_[cm⁻¹,km/mol]": [[469, 22], [819, 42], [844, 16], [1020, 27], [2221, 809]], "atoms_Å": "Ir 0.000 0.000 0.000; C 1.354 -0.276 1.675; C 2.061 -0.616 0.481; C 2.163 0.557 -0.320; C 1.522 1.622 0.373; C 1.023 1.112 1.605; H 1.141 -0.939 2.498; H 2.452 -1.588 0.230; H 2.624 0.619 -1.292; H 1.413 2.635 0.019; H 0.491 1.676 2.354; N -1.177 0.245 -1.466; N -1.859 0.396 -2.331"}}, {"species": "CO", "name": "carbon monoxide", "formula": "CO", "smiles": "[C-]#[O+]", "spin": "singlet"}], "run_times": ["search over shapes, conformers and spins, with the learned potential OrbMol-v2, 3 runs (2 to 15 atoms): 11 to 107 s each on 4 vCPUs (AMD EPYC, Intel Xeon).", "PBE0-D3(BJ) relaxations and vibrations, in the DFT code, 2 runs (13 to 15 atoms): 570 to 904 s each on 8 vCPUs (AMD EPYC).", "single points in four functionals, with PBE0's charges and bond orders, in the DFT code, 3 runs (13 to 15 atoms): 220 to 596 s each on 8 vCPUs (AMD EPYC).", "PBE0-D3(BJ) relaxations and vibrations, in the DFT code (2 atoms): 6 s on 4 vCPUs (AMD EPYC).", "single points in four functionals, with PBE0's charges and bond orders, in the DFT code (2 atoms): 9 s on 4 vCPUs (AMD EPYC).", "PBE0 single points without and with spin–orbit coupling, in the DFT code (15 atoms): 19 s on 8 vCPUs (AMD EPYC).", "CCSD(T) in a triple-zeta basis, and MP2 in a quadruple-zeta one, in the DFT code, 2 runs (13 to 15 atoms): 329 to 1,212 s each on 32 vCPUs (AMD EPYC).", "PBE0 single points without and with spin–orbit coupling, in the DFT code, 2 runs (2 to 13 atoms): 3 to 131 s each on 4 vCPUs (AMD EPYC).", "CCSD(T) in a triple-zeta basis, and MP2 in a quadruple-zeta one, in the DFT code, in which at least one calculation stopped for want of memory (13 atoms): 982 s on 16 vCPUs (Intel Xeon).", "CCSD(T) in a triple-zeta basis, and MP2 in a quadruple-zeta one, in the DFT code (2 atoms): 3 s on 4 vCPUs (AMD EPYC).", "PBE0-D3(BJ) single points of the two unrelaxed fragments, in the DFT code (13 atoms): 40 s on 4 vCPUs (AMD EPYC)."]}